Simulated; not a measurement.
{"film": "amorphous InGaZnO₄ of low density (5.24 g/cm³)", "defect": "one H in an oxygen vacancy", "series": "Single H atoms in oxygen vacancies in amorphous InGaZnO₄ of low density (5.24 g/cm³), from site to site", "method": "Plane-wave PAW DFT in our DFT code, at the one k-point (¼, ¼, ¼) and at the film's own fixed lattice. r²SCAN found the structures, with the middle of a smooth cutoff at 330 eV in the searches and then at 540 eV. HSE06, DD-PBE0 and HISS are single points at those structures, at 510 eV. DD-PBE0 has 1/ε∞ = 0.307 of exact exchange, by the film's calculated ε∞, and HISS is a double range-separated hybrid. An even number of electrons was relaxed without spin, and then tested for a lower magnetic state in r²SCAN, but in the hybrids only at saddles with a narrow gap. \"HSE06, relaxed\" is no single point, but has each structure converged again in HSE06. At each charge DFT relaxed starting structures about the site, and for a full shell that stayed there a learned potential proposed more. The lowest form at the site was taken, which needn't be the lowest in the cell. Where hops were searched, it then settled, step by step, into any lower minimum that it reaches with its electrons kept, either over less than 0.2 eV or, if that minimum is no hop away, by a way no higher than its lowest hop. Values are for the settled form unless they say otherwise. Only forms with the H on metal were searched, and a hydroxyl beside trapped electrons may lie lower. Further electrons count as the defect's if a metal within 4.2 Å of the H has a good share of them, so their trap may be a new bond beside it. Some starts at −1 moved metals or an O by 1 to 3 Å to make room for one, and how fast such a form arises is unknown. The learned potential followed up only the first round of those starts, and only where that gave a new or lower form. A formation energy has the Fermi level at the conduction edge, counts O from ½O₂ and H from ½H₂ at rest, and has Kumagai and Oba's correction for a charge's images. A level (q/q′) is the Fermi level at which those charges tie. Levels are counted from the same method's conduction edge in the perfect cell, with its atoms at rest, so a negative one is in the gap and a positive one in the band. That edge is at Γ, from a 2×2×2 mesh. Electrons that spread over more than a quarter of the atoms are the band's, and give no value. Atoms' shares and charges, lengths and harmonic wavenumbers are r²SCAN's. A free energy adds the ideal gas and three modes for each atom that comes or goes, and no other change in the film's vibrations or edges. To see whether the glass itself had relaxed, each full shell's form was undone, with any missing O put back in the best of up to 25 holes. A form one hop away wasn't, and may include such a gain. It's the end of one of the lowest few hops, and others may end lower. In, Ga and Zn count as bonded to O within 2.65, 2.35 and 2.5 Å, and to H within 2.45, 2.2 and 2.25. A bond to O is broken or made if it passes that by 0.15 Å on both sides. Coordinates are in Å from the O, the vacant site, the H or the middle of two H.", "film's_making": "The film is modelled by 8 cubic, periodic and stoichiometric cells of 168 atoms, with no surface and no hydrogen of their own. A learned potential cooled each from a melt, at 10 K/ps from 1,900 to 700 K, in a swollen box that it then released, which left it less dense, with wider voids. r²SCAN relaxed the cells to zero pressure, though a cube keeps a shear stress of about 1 GPa, and aged them: it put a vacancy (neutral, and +2) or a proton at each O, or a hydride beside each metal atom, relaxed, undid that and relaxed again, and kept any form that was over 0.04 eV lower with no O–O or metal–metal bond. A wider search can still find lower ones. A sputtered or ALD film isn't made so, and its structure may differ.", "known_errors": "At 34 sites r²SCAN's search was repeated with twice the effort and another seed. Of their 60 forms, 49 kept their energy within 0.05 eV. Seven came out lower, by up to 0.4 eV (about 30% of r²SCAN's gap), and four higher, by up to 0.75. Forms in five compositions were relaxed again in cells eight times as large, in r²SCAN at the lower cutoff and with no new search. Some bare vacancies then gave their electrons to the band, and fell by 0.4 to 1.5 eV (30% of r²SCAN's gap or more), so the small cell can hold forms that a film wouldn't. They were all three neutral ones whose filled level lay within 0.3 eV of the conduction edge, three of 13 from there to 0.7, and seven of nine at +1 within 0.6, but none of 13 deeper forms. With electrons kept at the defect, 39 levels moved by 0.05 eV (root mean square; 4% of that gap), and 81 formation energies by 0.06, but 20 others, in which more than five atoms move over 0.5 Å, by 0.18 (15%). At the same structures, 16 r²SCAN levels differed in VASP by 0.04 eV, and 40 formation energies by 0.07 (root mean squares; 3 and 5% of the gap). From each method's conduction edge, 29 levels lay on average 0.57 eV higher in r²SCAN than in the RPA with G₀W₀'s edge, and 0.40 higher in HSE06 (19 and 14% of G₀W₀'s gap). DD-PBE0's and HISS's differed from the RPA's by 2 and 5% of it (root mean squares), though their gaps are 17% wider. Those tests were made before starts that rearrange the film were added at −1. With about twice the starts, that form's energy then stayed within 0.05 eV at 11 of 16 sites, fell at two, by up to 0.7 eV (about half of r²SCAN's gap), and rose at three, by up to 0.5. In cells eight times as large, 20 forms with two electrons trapped beside one H were relaxed again too. Five of the nine whose filled level lay over r²SCAN's conduction edge or within 0.3 eV of it gave them to the band, but none of 11 deeper ones. With their electrons kept, their levels moved by 0.05 eV (root mean square; 3% of r²SCAN's gap). ", "lab_check": "We found no measured thermodynamic level or formation energy of this defect in an amorphous film, so those and their trends with composition are unchecked. In crystalline ZnO, r²SCAN makes H on an O site a shallow donor, as is observed. Five of hydrogen's harmonic wavenumbers in crystalline ZnO and In₂O₃ were 5.3% from measured ones in r²SCAN (root mean square, with the stretches' anharmonicity taken out), which just misses our bar of 5%. This defect's two were 8% low and 5% high. HSE06's gap of amorphous InGaZnO₄ is 21% under measured ones, and DD-PBE0's and HISS's are 8 to 9% over.", "cell": {"atoms": "In24 Ga24 Zn24 O96", "side_Å": 13.5, "film's_density_g/cm³": 5.24}, "site": "cell 4, site 95 (InGaZn), an O that was chosen at random, apart from its cell's others, but its defect then led to a lower form of the cell, in which it needn't be a typical one", "that_O_in_the_perfect_film": {"its_metals_(and_how_many_O_each_has)": "Ga at 1.83 Å (4 O), Zn at 1.94 Å (5 O), In at 2.21 Å (5 O)", "Bader_charge_e": -1.3, "electron's_potential_energy_over_the_mean_at_O_eV": 0.04, "atoms_within_3.5_Å_xyz": "O 0.00 0.00 0.00; Ga -1.30 1.18 0.50; Zn 1.86 0.11 -0.54; In 0.41 -1.64 1.43; O 2.06 -1.95 0.23; O 0.57 -0.08 2.96; O -2.50 0.43 1.72; O -0.56 2.79 1.16; O -2.31 1.82 -0.92; O -1.51 -2.35 1.61; O 3.09 0.35 1.26; O 2.36 -0.71 -2.43"}, "cell's_gap_eV": {"r²SCAN": 1.22, "HSE06": 2.32, "DD-PBE0": 3.58, "HISS": 3.21, "HSE06, relaxed": 2.37}, "calculated_static_permittivity_in_the_correction": 10.0, "charges": [{"charge": "+1", "starting_structures": "28", "hydrogen_is": "H on metal", "hydrogen": [{"nearest_O_Å": 2.627, "its_metals": "Zn at 1.73 Å (3 O), In at 1.90 Å (4 O)", "Bader_charge_e": -0.43}], "from_the_chosen_site_Å": 2.35, "film's_change": {"furthest_move": "Zn by 2.04 Å", "move_over_0.5_Å": "2 Zn, 1 Ga, 1 In and 4 O", "bonds_broken": "2 In–O and 2 Zn–O", "bonds_made": "2 In–O, 1 Ga–O and 2 Zn–O"}, "atoms_within_3.5_Å_xyz": "H 0.00 0.00 0.00; Zn 1.00 -1.39 -0.18; In -1.84 -0.02 -0.50; O -0.37 -2.20 -1.38; O -2.46 1.02 1.25; O -1.86 2.12 -1.29; O 1.33 -2.55 1.41; O 3.38 0.47 0.58; Zn -0.81 -1.34 -3.12", "H's_wavenumbers_cm⁻¹": [1323, 1009, 495], "formation_energy_eV": {"r²SCAN": 2.98, "HSE06": 3.1, "DD-PBE0": 3.68, "HISS": 3.73, "HSE06, relaxed": 3.12}, "of_which_the_images'_correction_in_r²SCAN_eV": 0.1, "a_lower_form_one_hop_away": {"hop": "from H on metal to a hydroxyl", "barrier_in_r²SCAN_eV": 1.14, "formation_energy_eV": {"r²SCAN": 2.7, "HSE06": 2.74, "DD-PBE0": 3.36, "HISS": 3.48, "HSE06, relaxed": 2.77}}, "to_add_for_a_free_energy_eV": {"note": "Those two gases can't be in equilibrium together. In H₂, water sets a far lower potential for O, which wasn't calculated."}}, {"charge": "0", "starting_structures": "11, of which 2 gave electrons to the conduction band", "hydrogen_is": "H on metal", "hydrogen": [{"nearest_O_Å": 2.76, "its_metals": "Zn at 1.62 Å (4 O), In at 2.23 Å (4 O)", "Bader_charge_e": -0.45}], "trapped_electrons": "weren't traced to particular atoms", "from_the_chosen_site_Å": 0.32, "film's_change": {"furthest_move": "Ga by 1.36 Å", "move_over_0.5_Å": "1 Ga, 1 O and 1 Zn", "bonds_made": "1 Ga–O"}, "trapped_electrons'_Kohn–Sham_level_eV": {"r²SCAN": 0.37, "HSE06": 0.19, "DD-PBE0": -0.58, "HISS": 0.11, "HSE06, relaxed": -0.34}, "formation_energy_eV": {"r²SCAN": 3.49, "HSE06": 3.52, "DD-PBE0": 3.67, "HISS": 3.97, "HSE06, relaxed": 3.46}}, {"charge": "−1", "starting_structures": "77, of which 3 gave electrons to the conduction band, 5 went to another place or bonding and 5 trapped their charge elsewhere in the film", "hydrogen_is": "H on metal", "hydrogen": [{"nearest_O_Å": 2.645, "its_metals": "Ga at 1.63 Å (3 O), Zn at 1.76 Å (3 O)", "Bader_charge_e": -0.45}], "trapped_electrons": {"of_the_highest_filled_level": "In with 3 O has 31% (and gains 0.95 e), Zn with 3 O has 13% (and gains 0.21 e)", "closest_of_those_metals": "In–Zn at 2.81 Å, against 5.61 in the perfect film"}, "from_the_chosen_site_Å": 0.62, "film's_change": {"furthest_move": "In by 2.64 Å", "move_over_0.5_Å": "1 In, 3 O and 1 Zn", "bonds_broken": "3 In–O and 1 Zn–O", "bonds_made": "5 In–O"}, "atoms_within_3.5_Å_xyz": "H 0.00 0.00 0.00; Ga -1.33 0.77 0.55; Zn 1.64 -0.50 -0.41; O 1.01 -2.18 -1.11; O -0.57 2.31 1.27; O -2.31 1.30 -0.91; O -2.42 -0.14 1.70; O 2.95 -0.45 1.10; In -1.17 -2.94 -0.58; O 0.57 -0.21 3.16; O 2.99 0.78 -1.39", "H's_wavenumbers_cm⁻¹": [1804, 641, 531], "trapped_electrons'_Kohn–Sham_level_eV": {"r²SCAN": -0.72, "HSE06": -1.35, "DD-PBE0": -2.43, "HISS": -1.85, "HSE06, relaxed": -1.39}, "formation_energy_eV": {"r²SCAN": 3.72, "HSE06": 3.37, "DD-PBE0": 3.01, "HISS": 3.57, "HSE06, relaxed": 3.33}, "of_which_the_images'_correction_in_r²SCAN_eV": 0.09, "to_add_for_a_free_energy_eV": {"for its H, against 0.05 bar of H₂": {"100 °C": 0.3}, "note": "Those two gases can't be in equilibrium together. In H₂, water sets a far lower potential for O, which wasn't calculated."}}], "level_(+1/−1)_from_the_conduction_edge_eV": {"r²SCAN": 0.37, "HSE06": 0.14, "DD-PBE0": -0.33, "HISS": -0.08, "HSE06, relaxed": 0.1}, "that_level_with_the_lower_forms_one_hop_away_eV": {"r²SCAN": 0.51, "HSE06": 0.32, "DD-PBE0": -0.17, "HISS": 0.05, "HSE06, relaxed": 0.28}, "stable_charge_at_the_conduction_edge,_before_any_hop": {"r²SCAN": "+1", "HSE06": "+1", "DD-PBE0": "−1", "HISS": "−1", "HSE06, relaxed": "+1"}, "those_methods_agree_on_it": false, "notes": ["Adding this defect and undoing it lowered the cell by 0.14 eV in r²SCAN, so the search began again from the lower cell, in which the chosen O may have moved, and all values are counted from that.", "At charge +1, the film doesn't go back once the defect is undone, but in r²SCAN stays 0.67 eV over where it began.", "At charge 0, in r²SCAN, HSE06, DD-PBE0, HISS and relaxed HSE06, the highest filled level lies over the conduction edge or within 0.6 eV of it, so in a larger cell the band may take its electrons.", "At charge −1, a start whose charge was trapped further off, and so doesn't count as this defect's, lay 0.9 eV lower in the search.", "At charge −1, the film doesn't go back once the defect is undone, but in r²SCAN stays 0.41 eV over where it began.", "In HISS, the other charge is the stable one after that hop."], "note_on_the_runs": "A run of rough relaxations has up to four, with the time of all and the steps of the longest.", "run_times": ["rough r²SCAN relaxations of a search, in our DFT code, 49 runs (168 atoms): 49 to 886 s each on 8 vCPUs (AMD EPYC, Intel Xeon).", "relaxations with a learned potential, and not DFT, 5 runs (168 atoms): 6 to 9 s each on one shared H100.", "rough r²SCAN relaxations of a search, in our DFT code, 50 runs (168 atoms): 140 to 3,572 s each on 4 vCPUs (AMD EPYC, Intel Xeon).", "r²SCAN relaxation and single point, in our DFT code, 6 runs (168 atoms): 248 to 612 s each on 8 vCPUs (AMD EPYC, Intel Xeon).", "single points in HSE06, DD-PBE0, HISS, with the search for lower states, in our DFT code, 2 runs (168 atoms): 50 to 70 s each on one H200.", "HSE06 relaxation and single point, in our DFT code, 2 runs (168 atoms): 27 to 38 s each on one H200.", "r²SCAN force constants by finite differences, in our DFT code, 3 runs (168 atoms): 299 to 602 s each on 8 vCPUs (AMD EPYC, Intel Xeon).", "single points in HSE06, DD-PBE0, HISS, with the search for lower states, in our DFT code, 2 runs (168 atoms): 48 to 80 s each on one H100.", "HSE06 relaxation and single point, in our DFT code, 2 runs (168 atoms): 24 to 65 s each on one H100.", "the molecule O₂ in each method, in our DFT code (2 atoms): 46 s on one H200.", "the molecule H₂ in each method, in our DFT code (2 atoms): 47 s on one H200.", "rough r²SCAN relaxations of a search, in our DFT code (168 atoms): 11 s on one H200.", "single points in r²SCAN, HSE06, DD-PBE0, HISS, with the search for lower states, in our DFT code (168 atoms): 143 s on one H200.", "single points in HSE06, with the search for lower states, in our DFT code (168 atoms): 38 s on one H200.", "r²SCAN relaxation and single point, in our DFT code (168 atoms): 18 s on one H200."]}